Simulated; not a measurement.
{"formula": "FePt", "space_group": "P4/mmm", "property": "relaxed structure and ground state", "method": {"name": "LDA", "program": "dft", "in_general": "The crystal is relaxed with density functional theory in a plane-wave PAW code, using LDA, the local density approximation, with spin. DFT starts from a learned potential's guess (PET-MAD or PET-OMat) where that lies near the starting structure, and from the starting structure too where the guess goes far. A few collinear magnetic orders are tried wherever a moment survives, and the relaxation keeps the starting symmetry unless such an order lowers it. All this is at 0 K, for perfectly ordered crystals, without zero-point energy, spin–orbit coupling, a Hubbard U or long-range dispersion forces.", "caveats": ["Its PAW files were made for PBE, and in tests two programs' LDA formation energies typically differed by 0.01 eV per atom, and by 0.02 in oxides."]}, "values": {"volume_Å3_per_atom": 12.91, "density_g_per_cm3": 16.14, "formation_energy_eV_per_atom": -0.093, "band_gap_eV": 0.0, "magnetic_order": "antiferromagnetic", "net_spin_moment_μB_per_formula_unit": 0.0, "largest_atomic_spin_moment_μB": 2.68}, "structure": {"cell": {"a": 2.678, "c": 3.598}, "sites": [["Fe", "1a", 0, 0, 0], ["Pt", "1d", 0.5, 0.5, 0.5]], "relaxed_in": "LDA", "starting_structure": "a measured one from the Crystallography Open Database", "before_relaxation": {"space_group": "P4/mmm", "cell": {"a": 2.722, "c": 3.7}, "sites": [["Fe", "1a", 0, 0, 0], ["Pt", "1d", 0.5, 0.5, 0.5]]}}, "measured": ["Measured at an unlisted temperature: a = 2.722 Å and c = 3.700 Å (Yuasa et al., Journal of the Physical Society of Japan 63, 3129, 1994; COD 1540807). The relaxed volume is 5.9% smaller."], "notes_on_the_results": {"notes": ["Relaxed FePt: space group P4/mmm, 2 atoms in the primitive cell, 12.91 Å³ per atom, 16.14 g/cm³", "Neighbours: Fe has 8 Pt at 2.61 Å and 4 Fe at 2.68 Å [cuboctahedron]. Pt has 8 Fe at 2.61 Å and 4 Pt at 2.68 Å [cuboctahedron].", "Formation energy: −0.093 eV per atom, from hcp Fe (space group P6_3/mmc; LDA puts this form 160 meV per atom lower than bcc Fe) and fcc Pt (space group Fm-3m).", "Magnetism: antiferromagnetic, with no net moment. Spins are parallel out to 2.68 Å, and opposed in all of the Fe–Fe pairs at 3.60 Å and in none at 3.79 Å. The spins form alternating (001) layers, 3.6 Å apart. The moments within atomic spheres, whose radii are about 0.4 of each atom's shortest bond and so grow with it, are Fe ±2.68 μB.", "This is the lowest state found from 11 collinear starts. On the structure relaxed from parallel spins, rougher runs with fewer k-points give the states these energies in meV per Fe, by the share of Fe–Fe pairs that are opposed: this order (none at 2.66 Å, all at 3.69 Å and none at 3.76 Å), −17.7; half at 2.66 Å, none at 3.69 Å and all at 3.76 Å, −16.5; none at 2.66 Å, half at 3.69 Å and none at 3.76 Å, −10.0; parallel, 0; all at 2.66 Å, all at 3.69 Å and none at 3.76 Å, +38. With each relaxed and with the full k-points, this state lies 28 meV per Fe below parallel spins. The list leaves out further states, from +69 up.", "Band gap (LDA): none, so it is a metal. The density of states at the Fermi level, averaged over about 0.1 eV, is 0.90 per eV per atom."]}, "run_times": {"this_calculation": ["LDA single point, 14 runs: from 2 s (2 atoms, 1,936 k-points, light settings) to 35 s (8 atoms, 504 k-points, spin-polarised, light settings) on 4 vCPUs (Intel Xeon), summing to 2.5 min.", "LDA relaxation, 4 runs (spin-polarised, 5 steps): from 28 s (4 atoms, 726 k-points) to 69 s (2 atoms, 7,776 k-points) on 4 vCPUs (Intel Xeon), summing to 3.2 min.", "LDA relaxation (4 atoms, 4,056 k-points, spin-polarised, 4 steps): 15 s on 16 vCPUs (AMD EPYC).", "LDA single point with band energies (4 atoms, 4,056 k-points, bands at 355 k-points, spin-polarised): 48 s on 4 vCPUs (Intel Xeon).", "Together these used 30 vCPU-minutes."]}}